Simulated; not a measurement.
{"formula": "Na3U2TaN6", "space_group": "C2/m", "property": "Bader charges", "method": {"name": "r²SCAN, with Bader's analysis of the density", "program": "our DFT code", "known_error": "In our tests on over 100 crystals, our DFT code's and VASP's mean charges of an element differed by 0.01 e in the median, and by about 0.3 e at most, in perchlorates, where our DFT code's match a calculation with all the electrons."}, "notes": ["A Bader charge is not an oxidation state: in a salt it's usually smaller, and in an alloy it also counts how the atoms share the space.", "Our own script averages the atoms' charges, and gives any maximum of the density on a bond between two like atoms of a non-metal or metalloid to those atoms.", "The values leave out spin–orbit coupling.", "The remaining notes are on the crystal's structure and ground state.", "A partly filled 5f shell has several states in r²SCAN, and a calculation can end in one that is up to 0.1 eV per atom above the lowest, with another gap and another ranking of the magnetic orders. In our tests against measurement, r²SCAN bound U₂N₃ too strongly, by 0.12 to 0.15 eV per atom, though it had UN's formation energy right.", "The ground state's moments on uranium are the spins alone, without the orbital moments that spin–orbit coupling brings. The real moments on uranium, and their order, may be quite different, or they may vanish.", "r²SCAN puts the filled 5f levels of uranium too high and the empty ones too low, so the real gap may be much wider than r²SCAN's.", "r²SCAN can choose the wrong magnetic order, or give one to a crystal that really has none."], "values": {"mean_charges_e": {"Na": 0.85, "U": 2.36, "Ta": 2.55, "N": -1.63}, "mean_basin_volumes_Å3": {"Na": 8.7, "U": 16.4, "Ta": 10.6, "N": 16.2}}, "structure": {"cell": {"a": 5.838, "b": 10.119, "c": 5.974, "beta": 108.85}, "sites": [["Na", "2a", 0, 0, 0], ["Na", "4g", 0, 0.3396, 0], ["U", "4h", 0, 0.1668, 0.5], ["Ta", "2d", 0, 0.5, 0.5], ["N", "4i", 0.2436, 0, 0.6877], ["N", "8j", 0.2213, 0.341, 0.6883]], "relaxed_in": "r²SCAN", "starting_structure": "a calculated one from the Alexandria database"}, "ground_state": {"method": "r²SCAN", "program": "our DFT code", "energy_above_hull_meV_per_atom": 10, "magnetic_order": "antiferromagnetic"}, "run_times": {"this_property": ["Our DFT code, r²SCAN single point with Bader charges (12 atoms, 240 k-points, spin-polarised): 72 s on 16 vCPUs (Intel Xeon)."]}}